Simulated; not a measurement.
{"formula": "Cs2VCl5F", "space_group": "I4mm", "property": "refractive index and optical absorption", "method": {"name": "r²SCAN+U+rVV10 by independent particles, moved to HSE06's gap, without excitons, local fields, phonons or spin–orbit coupling", "program": "dft", "known_error": "We have no test on magnets, and in our tests on 54 other crystals with direct gaps over 1.2 eV, it missed the refractive index measured below the gap by 3% on average."}, "notes": ["The onsets share the error of HSE06's gap. In our tests on 44 magnetic insulators of 3d metals, HSE06 missed the measured gap, mostly an edge of absorption, by 0.7 eV on average, and was usually too wide.", "The remaining notes are on the crystal's structure and ground state.", "In our tests on five chlorides and bromides, the gap in r²SCAN with a U was up to 1.5 eV too narrow. We have tested no fluoride, whose gap may be several eV too narrow.", "r²SCAN+U+rVV10 can choose the wrong magnetic order, or give one to a crystal that really has none.", "A U can give moments to a compound with one d electron that really has none, as it does the metal SrVO₃, and VO₂, whose ions really pair."], "caution": "Some of these results are doubtful; see the notes after them.", "structure": {"cell": {"a": 7.192, "c": 9.827}, "sites": [["Cs", "4b", 0, 0.5, 0], ["V", "2a", 0, 0, 0.2512], ["Cl", "2a", 0, 0, 0.017], ["Cl", "8c", 0.2308, 0.2308, 0.2504], ["F", "2a", 0, 0, 0.4315]], "relaxed_in": "r²SCAN+U+rVV10 (U = 1 eV on V)", "starting_structure": "a calculated one from the Alexandria database"}, "values": {"refractive_index_at_long_wavelengths": 1.78, "electronic_permittivity": 3.19, "refractive_index_at_589_nm": 1.84, "birefringence_at_long_wavelengths": 0.005, "birefringence_at_589_nm": 0.002, "abbe_number": 16, "onset_of_direct_absorption_at_1_per_μm_eV": 3.22, "onset_above_band_gap_eV": 0.44, "onset_of_direct_absorption_at_10_per_μm_eV": 3.48, "direct_absorption_at_589_nm_per_μm": 0, "efficiency_of_an_ideal_solar_cell_0.5_μm_thick_by_direct_absorption_percent": 2.6}, "ground_state": {"method": "r²SCAN+U+rVV10", "program": "dft", "energy_above_hull_meV_per_atom": 2, "magnetic_order": "antiferromagnetic"}, "notes_on_the_results": {"notes": ["Every transition is moved up by 1.40 eV, which makes the least direct gap 2.78 eV, as in HSE06. That is also its band gap.", "The transition across r²SCAN+U+rVV10's least direct gap is forbidden or nearly so: its Kane energy 2|p|²/m is under 0.01 eV. The first transition at that point whose mean Kane energy is 1 eV or more lies 3.01 eV higher.", "Direct absorption that is under 1 per μm, but can still matter in a thick piece, begins at the least direct gap of 2.78 eV.", "Some polarisation reaches 1 per μm at 3.19 eV, and at 3.41 eV all of them do, a spread of 0.22 eV. By axis, it is first reached at 3.39 eV across c and 3.19 eV along c.", "Up to 10 eV, the mean ε₂, smoothed by 0.1 eV, has 7 peaks, of which the lowest in energy and the most prominent are 0.82 at 3.5 eV, 1.6 at 4.0 eV, 2.4 at 5.4 eV and 2.8 at 7.2 eV.", "Sunlight (AM1.5G) offers 3.3 mA/cm² above the band gap of 2.78 eV, of which a film 500 nm thick on a mirror, with no reflection at its front, absorbs 1.2. With only the radiative loss of a perfect absorber with that gap, a film's efficiency would be 2.6%. That is as uncertain as the absorption near the edge.", "The shift exceeds the gap that it corrects, so the strength of the absorption near the edge is uncertain. Where that absorption is strong, the index is uncertain too, even at long wavelengths. In a magnet one shift for all transitions is crude, and those within an ion's own shell, which colour many such crystals, are missing.", "The order of its spins splits polarisations that the given structure makes alike, so the spread of the onsets is unsure, and the birefringence may owe something to that order.", "The remaining notes are on the crystal's structure and ground state.", "The spins lie 7.1 Å or more apart and hardly couple, so they would be paramagnetic at all but the lowest temperatures."]}, "run_times": {"this_property": ["HSE06 single point with band energies (18 atoms, 16 k-points, bands at 3 k-points, spin-polarised): 69 s on 16 vCPUs (Intel Xeon).", "r²SCAN+U+rVV10 single point with independent-particle optics (18 atoms, 72 k-points, 36-point k-mesh for the optics, 173 bands, k·p interpolation between the k-points, spin-polarised): 87 s on 16 vCPUs (Intel Xeon).", "r²SCAN+U+rVV10 single point with independent-particle optics (18 atoms, 72 k-points, 1 k-point for the optics, 38 empty bands, spin-polarised): 73 s on 16 vCPUs (Intel Xeon).", "Together these used 61 vCPU-minutes."]}}